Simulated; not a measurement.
{"material": "amorphous Si₆₅N₃₅ at 2.270 g/cm³", "family": "covalent amorphous films", "design": {"base": "Si", "second": "N", "second_percent": 35, "third": null, "third_percent": 0, "fourth": null, "fourth_percent": 0, "packing": 85}, "nominal_atomic_percent": {"N": 35.0, "Si": 65.0}, "method": "One cell of this glass, which learned potentials quenched from the melt and DFT then relaxed. One cell's values scatter about the glass's. Springs hindered gas molecules from forming while it was hot, and where there is Si they also hinder any O from bonding to C or H. The density is an input. So fast a quench leaves far more dangling bonds than a real film has, and the composition may really crystallise or unmix. VASP then calculated the cells in r²SCAN+rVV10 at one k-point, without spin. A cell counts as relaxed if no force is over 0.15 eV/Å. A learned potential proposes how the ions follow a strain or a field, and directions in which it slides are pinned. That can leave one cell's modulus a fifth too high. The moduli are Voigt's averages, an upper bound. Neighbours are counted within 0.4 Å of the sum of their covalent radii but not across four-membered rings, and their means are over the atoms other than hydrogen. The mean bond length averages each kind of bond's median, and leaves out bonds to hydrogen. The formation energy is from the elements' crystals and molecules, whose runs had their own cutoff and k-meshes, with no correction. The electrons' responses are plain r²SCAN's. The spectrum is of independent electrons on a finer mesh, with the empty bands raised by HSE06's shift. The index is at 633 nm, from ε∞ in a finite field, with that spectrum's dispersion. A defect's absorption can pull a cell's index below √ε∞.", "check_against_measurements": {"summary": "Against measurements on deposited films, at their measured densities, this method's mean error, and its root-mean-square error in a change, were: Young's modulus 15% high and 31% (9 cases, and 4 with no value); index 31% high and 76% (10 cases, and 7 with no value); dielectric constant κ 4% low and 23% (13 cases, and 1 with no value). Over amorphous materials of all sorts, they were 1% high and 2% for 50 bond lengths, and 1% high and 13% for 53 coordination numbers. The index did no better than predicting no change. No formation energy or thermal conductivity was compared.", "properties": {"Young's modulus": {"bar": "missed, with an error in a change of 31%, against a bar of 22% and 143% for predicting no change", "least_change_taken_as_resolved": "37%"}, "dielectric constant κ": {"bar": "missed, with an error in a change of 23%, against a bar of 15% and 40% for predicting no change", "least_change_taken_as_resolved": "27%"}, "mean bond length": {"bar": "missed, with an error in a change of 2.7% among films, against a bar of 2% and 22% for predicting no change", "least_change_taken_as_resolved": "4%"}, "mean coordination number": {"bar": "missed, with an error in a change of 13% (15% among films), against a bar of 10% and 69% for predicting no change", "least_change_taken_as_resolved": "17%"}}, "failed": {"refractive index": "an error in a change of 76%, against a bar of 3.5% and 18% for predicting no change"}}, "atoms_in_the_cell": {"N": 36, "Si": 66}, "density_g_per_cm3": 2.27, "youngs_modulus_gpa": 147.371, "mean_coordination": 3.608, "mean_bond_length_angstrom": 2.032, "formation_energy_ev_per_atom": -0.477, "pressure_gpa": -7.225, "bulk_modulus_gpa": 79.863, "shear_modulus_gpa": 61.793, "hse06_gap_between_levels_at_gamma_ev": 0.265, "failures": ["It gave no response to a field. Its gap in r²SCAN is under 0.25 eV, which is too narrow for a finite field."], "structure_from_the_learned_potential": {"cubic_cell_side_angstrom": 11.993, "positions_angstrom": {"N": [[10.881, 0.018, 1.209], [9.312, 7.354, 1.218], [5.719, 0.958, 5.736], [1.277, 11.548, 2.618], [10.979, 9.49, 2.715], [11.017, 9.022, 8.699], [3.652, 0.309, 4.01], [5.297, 4.611, 3.988], [7.452, 2.869, 4.464], [7.657, 5.56, 5.759], [7.939, 5.351, 2.991], [1.488, 10.362, 7.973], [0.14, 11.31, 10.381], [8.598, 10.217, 4.282], [5.692, 10.394, 4.437], [6.913, 8.192, 5.51], [7.032, 8.28, 2.765], [8.663, 0.689, 5.859], [1.314, 8.49, 10.083], [8.842, 10.403, 7.636], [8.659, 9.866, 10.398], [11.186, 11.83, 7.245], [8.014, 0.127, 0.082], [1.382, 11.186, 5.397], [8.886, 10.131, 1.22], [9.266, 7.567, 4.175], [1.322, 1.154, 0.252], [5.809, 1.087, 2.877], [9.244, 7.613, 7.066], [11.096, 9.032, 11.707], [10.892, 11.765, 4.228], [3.093, 9.638, 3.815], [10.893, 9.5, 5.734], [8.587, 0.701, 2.876], [9.403, 7.202, 10.169], [6.261, 9.746, 0.217]], "Si": [[5.879, 11.449, 9.574], [11.667, 11.109, 5.684], [9.112, 11.871, 1.387], [5.88, 8.544, 1.482], [0.38, 4.14, 1.5], [0.677, 9.727, 11.153], [1.823, 1.685, 8.54], [11.561, 11.228, 2.662], [2.588, 10.948, 6.655], [5.289, 3.006, 9.112], [7.337, 3.063, 7.935], [7.367, 1.998, 2.919], [5.282, 7.613, 5.833], [5.378, 0.087, 4.271], [2.449, 7.169, 10.433], [1.579, 6.723, 7.293], [2.309, 0.231, 1.314], [3.939, 3.669, 0.515], [4.124, 1.08, 6.538], [11.747, 0.566, 11.693], [3.538, 8.937, 2.26], [7.275, 1.828, 5.89], [10.241, 4.195, 0.481], [3.34, 5.961, 0.36], [2.188, 5.158, 5.548], [5.979, 3.07, 11.278], [4.027, 3.774, 2.945], [0.457, 11.684, 8.595], [10.103, 8.827, 10.259], [7.859, 10.359, 11.873], [4.202, 9.597, 5.173], [4.731, 7.675, 9.971], [1.775, 5.365, 9.133], [10.034, 9.163, 7.226], [0.863, 3.317, 9.951], [9.41, 0.063, 7.393], [8.069, 4.099, 1.708], [7.256, 5.383, 7.527], [7.746, 9.791, 8.871], [3.063, 6.684, 2.537], [7.143, 5.061, 11.783], [4.278, 5.963, 4.472], [8.362, 7.076, 2.723], [1.76, 4.881, 3.247], [0.78, 8.771, 8.442], [2.77, 3.068, 6.705], [3.802, 4.564, 8.256], [10.153, 8.968, 1.221], [7.083, 4.602, 4.36], [4.039, 1.43, 2.688], [7.079, 9.365, 4.222], [5.52, 6.713, 0.006], [9.126, 11.891, 4.349], [4.198, 1.005, 8.834], [8.885, 1.73, 9.191], [9.216, 6.306, 11.697], [2.3, 11.178, 3.941], [8.335, 7.181, 5.63], [2.825, 10.133, 0.343], [8.398, 7.247, 8.609], [7.261, 1.036, 10.823], [1.725, 2.86, 0.097], [4.938, 9.872, 11.017], [10.691, 2.528, 10.672], [5.14, 6.476, 7.898], [10.023, 9.166, 4.204]]}}, "structure_relaxed_by_dft": {"cubic_cell_side_angstrom": 11.993, "positions_angstrom": {"N": [[10.885, 0.027, 1.206], [9.32, 7.359, 1.206], [5.706, 0.936, 5.736], [1.281, 11.541, 2.608], [10.977, 9.504, 2.71], [11.043, 9.044, 8.696], [3.647, 0.272, 3.99], [5.296, 4.622, 4.002], [7.436, 2.866, 4.473], [7.662, 5.558, 5.768], [7.945, 5.356, 3.005], [1.508, 10.341, 7.956], [0.178, 11.31, 10.386], [8.601, 10.221, 4.276], [5.69, 10.376, 4.435], [6.934, 8.18, 5.488], [7.041, 8.287, 2.751], [8.657, 0.688, 5.868], [1.337, 8.494, 10.084], [8.861, 10.407, 7.651], [8.66, 9.868, 10.392], [11.202, 11.832, 7.249], [8.015, 0.137, 0.079], [1.38, 11.183, 5.383], [8.9, 10.139, 1.2], [9.28, 7.57, 4.167], [1.314, 1.179, 0.296], [5.801, 1.085, 2.883], [9.245, 7.631, 7.065], [11.115, 9.045, 11.706], [10.889, 11.773, 4.223], [3.088, 9.61, 3.813], [10.888, 9.523, 5.728], [8.576, 0.697, 2.876], [9.418, 7.222, 10.16], [6.262, 9.747, 0.222]], "Si": [[5.87, 11.468, 9.593], [11.672, 11.121, 5.677], [9.115, 11.876, 1.378], [5.874, 8.529, 1.478], [0.439, 4.223, 1.464], [0.7, 9.724, 11.16], [1.867, 1.662, 8.567], [11.567, 11.237, 2.658], [2.593, 10.939, 6.638], [5.29, 3.074, 9.146], [7.327, 3.062, 7.955], [7.351, 1.991, 2.926], [5.308, 7.617, 5.837], [5.368, 0.064, 4.266], [2.454, 7.141, 10.405], [0.925, 6.518, 7.223], [2.321, 0.233, 1.321], [3.961, 3.669, 0.537], [4.117, 1.054, 6.569], [11.758, 0.567, 11.687], [3.516, 8.891, 2.263], [7.255, 1.823, 5.905], [10.268, 4.18, 0.461], [3.36, 5.968, 0.349], [2.181, 5.178, 5.633], [6.002, 3.104, 11.298], [4.019, 3.764, 2.978], [0.488, 11.665, 8.592], [10.126, 8.852, 10.25], [7.857, 10.364, 11.866], [4.201, 9.575, 5.17], [4.724, 7.68, 9.958], [1.748, 5.363, 9.081], [10.057, 9.171, 7.227], [0.892, 3.319, 9.941], [9.423, 0.069, 7.4], [8.092, 4.118, 1.725], [7.257, 5.388, 7.53], [7.741, 9.807, 8.868], [2.997, 6.653, 2.52], [7.162, 5.092, 11.81], [4.267, 5.978, 4.478], [8.369, 7.079, 2.713], [1.76, 4.858, 3.325], [0.811, 8.73, 8.426], [2.768, 3.035, 6.713], [3.795, 4.579, 8.218], [10.161, 8.972, 1.215], [7.076, 4.606, 4.372], [4.03, 1.438, 2.713], [7.086, 9.359, 4.212], [5.531, 6.716, 11.98], [9.124, 11.896, 4.349], [4.221, 1.06, 8.861], [8.892, 1.746, 9.187], [9.225, 6.311, 11.684], [2.294, 11.15, 3.932], [8.354, 7.18, 5.624], [2.85, 10.145, 0.347], [8.422, 7.239, 8.612], [7.27, 1.063, 10.827], [1.772, 2.868, 0.066], [4.937, 9.873, 11.022], [10.719, 2.523, 10.66], [5.166, 6.481, 7.902], [10.03, 9.174, 4.201]]}}, "run_times": ["melt and quenches on learned NEPs in LAMMPS, and an anneal on PET-MAD-S 1.6, 6 runs (97 to 102 atoms): 2,226 to 2,858 s each on 4 vCPUs (Intel Xeon).", "r²SCAN+rVV10 relaxation in VASP, 6 runs (97 to 102 atoms): 331 to 1,803 s each on 16 vCPUs (AMD EPYC, Intel Xeon).", "r²SCAN response to a field in VASP, 2 runs (97 to 98 atoms): 937 to 3,126 s each on 16 vCPUs (AMD EPYC, Intel Xeon).", "r²SCAN response to a field in VASP (again, by damped steps, as the Born charges had missed their sum rule) (97 atoms): 7,864 s on 16 vCPUs (AMD EPYC).", "r²SCAN+rVV10 force constants in VASP, 2 runs (97 to 98 atoms): 646 to 1,352 s each on 16 vCPUs (AMD EPYC, Intel Xeon).", "r²SCAN+rVV10 elastic constants in VASP, 6 runs (97 to 102 atoms): 1,005 to 1,779 s each on 16 vCPUs (AMD EPYC, Intel Xeon).", "HSE06 levels in VASP, 4 runs (97 to 102 atoms): 132 to 633 s each on 16 vCPUs (AMD EPYC, Intel Xeon).", "r²SCAN optical spectrum in VASP, 4 runs (97 to 102 atoms): 408 to 1,054 s each on 16 vCPUs (AMD EPYC, Intel Xeon).", "r²SCAN response to a field in VASP, with no result, 2 runs: 83 to 125 s each on 16 vCPUs (AMD EPYC)."]}